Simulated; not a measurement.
{"formula": "CoSnSb", "space_group": "F-43m", "property": "plasma frequency and Fermi velocity", "method": {"name": "r²SCAN", "program": "The DFT code and BoltzTraP2 26.3.1", "known_error": "In our tests on 28 metals, its plasma frequencies missed the measured ones by 13% in the median and were mostly too high, most of all in the magnets Fe and FeSn, at 1.7 and 2.6 times the measured."}, "notes": ["BoltzTraP2 interpolated the bands from 286 irreducible k-points. The sums over the Fermi surface are at 300 K, without spin–orbit coupling. The plasma frequency is Drude's, unscreened. All electrons are taken to have one mean free path λ, which isn't calculated. Correlations that make electrons heavier are left out.", "The remaining notes are on the crystal's structure and ground state.", "r²SCAN puts the magnetic metals Cr, Fe and Co too low in energy beside many of their compounds, so one that has been made can seem unstable, most of all where that element is among its competing phases. r²SCAN puts grey tin, the reference for Sn, about 0.1 eV per atom too far below white tin, the metal (against the real difference in Mehl et al., arXiv:2010.07168). So a metal's formation energy can be about 0.1 eV too high for each Sn atom, as our fit to measured intermetallics also finds, with a wide scatter. That changes its energy above the hull only where elemental Sn is a competing phase."], "structure": {"cell": {"a": 6.187}, "sites": [["Co", "4a", 0, 0, 0], ["Sn", "4c", 0.25, 0.25, 0.25], ["Sb", "4d", 0.75, 0.75, 0.75]], "relaxed_in": "r²SCAN", "starting_structure": "a calculated one from the Open Quantum Materials Database"}, "values": {"plasma_frequency_eV": 4.24, "rms_fermi_velocity_1e5_m_per_s": 5.1, "resistivity_times_mean_free_path_1e-16_ohm_m2": 16.2}, "ground_state": {"method": "r²SCAN", "program": "dft", "energy_above_hull_meV_per_atom": 149, "magnetic_order": "none"}, "notes_on_the_results": {"notes": ["On their own k-mesh, these sums have 0.52 states per eV and atom at the Fermi level."]}, "run_times": {"this_property": ["r²SCAN single point with band energies, 5 runs (3 atoms, 9×9×9 k-mesh): from 8 s (bands at 56 k-points) to 20 s (bands at 320 k-points) on 4 vCPUs (Intel Xeon), summing to 70 s.", "BoltzTraP2, band interpolation and Boltzmann transport, 3 runs (3 atoms, 3 bands): from 8 s (56 irreducible k-points) to 11 s (286 irreducible k-points) on 4 vCPUs (AMD EPYC), summing to 27 s.", "Together these used 6.5 vCPU-minutes."]}}